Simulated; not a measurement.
{"formula": "SrSnO3", "space_group": "I4/mcm", "property": "Mössbauer parameters", "of": {"nucleus": "119Sn"}, "method": {"name": "r²SCAN", "program": "dft", "known_error": "In our tests its isomer shifts missed 27 measured ones by 0.12 mm/s on average, and its splittings were typically a quarter off, and too large for tin(II)."}, "notes": ["The parameters are for atoms at rest. The splitting has the sign of eQVzz, for the excited nucleus's tabulated quadrupole moment Q of −132 mb (Stone, IAEA, INDC(NDS)-0833, 2021).", "The isomer shift is against CaSnO₃ or SnO₂, from the density at the nucleus by a straight line that is fitted to measured shifts. How well it ranks similar crystals hasn't been tested.", "Spin–orbit coupling is left out, which can move the gradients at and beside Sn. In our tests it moved some heavy elements' by next to nothing, and Bi's in Bi₂Se₃ by over half.", "The remaining notes are on the crystal's structure and ground state.", "A real form can lie above another if it is made at high pressure or temperature. DFT can also misrank two forms, as r²SCAN puts rutile above anatase, and hcp Co above bcc.", "The gap in r²SCAN is typically 20 to 30% too narrow, by our tests."], "structure": {"cell": {"a": 5.675, "c": 8.225}, "sites": [["Sr", "4b", 0, 0.5, 0.25], ["Sn", "4c", 0, 0, 0], ["O", "4a", 0, 0, 0.25], ["O", "8h", 0.1978, 0.6978, 0]], "relaxed_in": "r²SCAN", "starting_structure": "a calculated one from the Materials Project"}, "values": {"sites": {"Sn": {"isomer_shift_mm_per_s": 0.01, "quadrupole_splitting_mm_per_s": -0.12, "Vzz_1e21_V_per_m2": 1.5, "asymmetry": 0, "Vzz_axis": "along c (towards a neighbouring O)"}}}, "ground_state": {"method": "r²SCAN", "program": "dft", "energy_above_hull_meV_per_atom": 7, "magnetic_order": "none"}, "notes_on_the_results": {"notes": ["By Löwdin's projections, Sn's valence shell holds 0.73 s and 1.50 p electrons, of which the p orbital along the axis of Vzz holds 0.50 electrons, and the two across it 0.50 each on average. These counts move charge from anions to cations, so they compare only between sites with like neighbours, and to about 0.03 electron. So small an imbalance says little about the gradient. In a few test crystals an s electron was worth about +3.6 mm/s of shift, and a p electron −0.4.", "The remaining notes are on the crystal's structure and ground state.", "The crystal lies 7 meV per atom above another structure of this formula, a measured one (COD 9014162) in space group Pnma."]}, "run_times": {"this_property": ["r²SCAN single point with electric field gradients (10 atoms, 7×7×7 k-mesh): 9 s on 4 vCPUs (AMD EPYC).", "r²SCAN single point (10 atoms, 7×7×7 k-mesh): 11 s on 4 vCPUs (AMD EPYC).", "Together these used 80 vCPU-seconds."]}}